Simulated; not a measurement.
{"material": "amorphous SiO₂/largely crystalline HfO₂ with an oxide layer of 75% Sr and 25% Zr", "family": "dipole layers between amorphous silica and largely crystalline hafnia", "design": {"dopant": "Sr", "codopant": "Zr", "share": 25}, "added_cations_1e14_per_cm2": {"Sr": 5.44, "Zr": 1.81}, "method": "Learned potentials made this structure. NEP89 quenched the two films, and PET-MAD relaxed them, and then, with every mass set to 25 u, melted the middle of the stack at 5000 K, held it at 3200 K for 4.5 ps, cooled it to 1400 K in 9 ps and then to 100 K, and relaxed it. r²SCAN at 500 eV (PAW, Γ point, dipole correction) then relaxed it for up to 12 steps, towards 0.12 eV/Å. Atoms tagged 0 stayed where the potentials put them, and those tagged 2 moved as one body. The undoped stacks' and crystalline oxides' values were calculated beforehand in the DFT code, with the same PAW files. A threshold shift is the vacuum step of a blank, which is the same stack with a layer of HfO₂, less this stack's.", "check_against_measurements": "This method missed its check: for six elements, differences between mean shifts were 0.32 V off, where 0.25 was allowed and predicting no change gives 0.44. That supports a large change's direction, and not its size. The other quantities are unchecked. Measured with Sr alone, in other stacks: the most negative of five caps of unknown dose (Kirsch et al., Applied Physics Letters, 2008), whose shifts were 0.25 to 0.6 V in size (Sivasubramani et al., VLSI Symposium 2007). No measured shift was compared for Zr.", "limits": "There is no silicon channel, gate metal or fixed charge, and the layer was put at the interface by hand. The potentials have no explicit long-range electrostatics. PET-MAD's energies favour large dipoles more than r²SCAN's do, so it probably exaggerates differences between layers. The slab's free faces can set its gap. The melt's height is fixed by an assumed volume for each oxide, which the added thickness mostly repeats.", "note": "This is one small glass. Its step scatters from glass to glass by 0.6 to 1.2 V, depending on the layer, so only the mean of many is a prediction. A state's shares are as the DFT code divides it among the atoms, and another division would give other shares.", "zero_of_the_shifts": "The blank only adds HfO₂ to HfO₂, which should shift nothing, yet its vacuum step lies 0.26 ± 0.05 V from that of the stack with no layer, for an unknown cause. So the zero of these shifts is unsure by about that much, and those from the blank were mostly more negative than the measured ones.", "threshold_shift_of_all_cells_V": {"mean": -1.057, "standard_error": 0.075, "cells": 128, "mean_from_the_stack_with_no_layer": -0.793}, "r2SCAN": {"vacuum_step_hafnia_less_silica_eV": 0.633, "slab_gap_eV": 3.625, "highest_filled_state_shares": {"Si": 0.02, "O": 0.95, "Hf": 0.01, "Sr": 0.01, "Zr": 0.01}, "lowest_empty_state_shares": {"Si": 0.25, "O": 0.7, "Hf": 0.0, "Sr": 0.05, "Zr": 0.0}, "threshold_shift_V": -2.546, "largest_force_left_eV_per_angstrom": 0.119, "dopants": {"Sr": {"effective_coordination_number": 5.31, "oxygen_bond_angstrom": 2.553, "share_of_its_oxygens_on_Si": 0.79, "share_of_its_oxygens_on_Hf": 0.34}, "Zr": {"effective_coordination_number": 5.1, "oxygen_bond_angstrom": 2.069, "share_of_its_oxygens_on_Si": 0.91, "share_of_its_oxygens_on_Hf": 0.09}}, "Si_O_Si_bridges": 38, "oxygens_on_one_Si": 20, "O_O_bonds": 0}, "structure_from_the_learned_potentials": {"cell_angstrom": [10.5, 10.5, 29.0], "elements": "Si Si O O O O Si Si O Si Si Si O O Si O O O O O Si Si Si O Si Si O O Si Si O Si O O O O O Si Si O O O O O O O O O O O Si O Si O O O Si O O O Si O O O O O O O O Si Si O O O O O O O O Hf Hf O Hf Hf O O Hf O O Hf Hf O O O Hf O O O O O O O Hf O O Hf Hf Hf Hf O O Hf Hf O O O Hf Hf O O O O O O Hf O O Hf Hf O O O O Hf O O Hf O O O Hf O Hf O O Sr O Sr Zr O Zr Sr O Sr O O O O Sr O O Sr", "tags": "010100010111011111010101011000001110111100011011101101011010000110011010122222112222222112211212121211111112222112212221112122121212211111221111111111111111111111", "positions_angstrom": [[0.085, 1.847, 6.274], [1.104, 8.206, 9.312], [5.733, 1.923, 8.937], [0.449, 2.516, 11.777], [9.48, 2.924, 5.643], [9.494, 8.159, 6.214], [8.336, 3.964, 6.27], [2.368, 9.847, 11.743], [6.788, 7.422, 5.984], [6.923, 2.81, 12.765], [6.751, 1.212, 9.932], [2.377, 4.035, 14.998], [6.843, 3.628, 5.695], [7.848, 6.83, 13.642], [5.281, 9.001, 10.913], [6.639, 4.329, 12.378], [6.361, 8.409, 11.992], [10.198, 9.445, 15.092], [8.656, 5.58, 6.165], [9.054, 8.92, 12.731], [0.212, 9.227, 6.565], [0.021, 4.044, 11.368], [4.4, 2.756, 8.542], [1.481, 4.625, 11.059], [8.275, 7.118, 6.646], [8.867, 7.902, 9.636], [1.553, 9.177, 10.506], [4.267, 8.167, 5.203], [3.259, 9.254, 5.953], [3.869, 7.798, 8.321], [1.657, 8.867, 5.842], [5.261, 3.991, 5.956], [9.5, 4.819, 12.299], [8.169, 7.065, 10.906], [4.994, 0.094, 14.507], [4.216, 2.88, 5.331], [2.544, 0.917, 11.596], [5.668, 1.462, 15.091], [7.847, 7.798, 12.366], [3.746, 3.209, 9.931], [1.594, 2.156, 5.725], [10.28, 0.24, 6.078], [2.362, 7.375, 8.749], [4.849, 8.019, 9.642], [4.94, 2.205, 16.279], [8.092, 7.309, 8.266], [8.313, 1.537, 9.349], [2.421, 2.854, 16.117], [6.931, 1.948, 11.358], [3.715, 9.208, 7.523], [8.375, 2.499, 15.106], [8.796, 9.427, 9.931], [5.203, 6.975, 5.882], [8.015, 4.091, 15.006], [8.313, 3.641, 7.85], [5.698, 2.427, 13.753], [10.47, 8.726, 13.696], [0.012, 2.103, 7.876], [10.371, 7.222, 9.646], [4.516, 6.73, 7.322], [3.172, 1.799, 6.002], [5.078, 5.465, 5.256], [3.427, 1.845, 7.613], [3.89, 9.228, 11.749], [9.656, 3.776, 9.927], [3.462, 0.288, 5.446], [4.916, 3.97, 7.568], [5.591, 9.794, 16.827], [6.063, 10.28, 10.245], [9.313, 2.744, 8.744], [4.785, 9.271, 15.484], [0.502, 9.185, 8.184], [0.383, 6.011, 19.818], [4.315, 4.245, 21.985], [1.839, 2.49, 23.742], [4.648, 5.994, 23.796], [9.897, 2.487, 23.797], [1.839, 5.992, 23.743], [8.194, 9.458, 20.198], [9.435, 5.965, 18.261], [3.205, 9.491, 22.269], [7.088, 9.493, 23.741], [5.793, 7.74, 23.371], [0.541, 4.237, 23.372], [4.315, 0.742, 21.985], [1.787, 7.742, 21.784], [0.54, 7.738, 23.371], [5.387, 7.533, 18.148], [9.368, 6.316, 16.21], [0.543, 0.738, 23.372], [8.456, 9.49, 22.269], [3.328, 5.31, 15.345], [3.161, 0.73, 18.098], [9.567, 0.739, 21.984], [3.982, 2.725, 17.92], [7.038, 7.738, 21.784], [2.882, 7.583, 18.176], [1.839, 9.49, 23.742], [7.246, 1.372, 15.526], [7.089, 5.993, 23.744], [8.146, 2.507, 20.104], [0.439, 9.511, 20.083], [6.771, 4.16, 19.557], [0.206, 7.856, 18.077], [5.648, 2.257, 19.254], [1.523, 7.726, 19.703], [1.458, 4.222, 19.655], [3.204, 5.994, 22.27], [5.79, 0.741, 23.372], [4.647, 9.491, 23.796], [7.085, 2.49, 23.741], [4.148, 9.297, 18.22], [9.568, 9.513, 18.656], [9.898, 5.988, 23.794], [1.788, 4.241, 21.786], [8.166, 7.924, 18.143], [8.454, 2.488, 22.27], [8.455, 5.989, 22.269], [4.645, 2.494, 23.797], [8.284, 0.665, 18.22], [2.911, 2.514, 20.039], [8.165, 6.015, 19.984], [9.565, 4.237, 21.985], [0.387, 2.424, 19.736], [3.205, 2.493, 22.269], [7.037, 0.74, 21.785], [2.965, 9.459, 20.05], [5.79, 4.242, 23.373], [9.487, 2.514, 18.222], [7.035, 4.242, 21.786], [8.158, 4.174, 18.117], [1.788, 0.743, 21.784], [9.566, 7.74, 21.982], [6.799, 7.72, 19.64], [0.359, 0.555, 18.026], [2.897, 6.017, 20.222], [6.905, 0.756, 19.682], [5.672, 5.92, 20.071], [4.316, 7.743, 21.983], [9.897, 9.488, 23.796], [1.713, 0.759, 19.631], [2.843, 4.425, 18.221], [4.219, 5.954, 18.676], [5.688, 9.618, 19.582], [0.128, 4.273, 18.04], [7.389, 4.911, 10.294], [9.615, 2.235, 16.095], [9.547, 0.563, 11.557], [9.566, 5.463, 14.384], [1.256, 9.564, 12.968], [2.524, 2.952, 11.624], [1.477, 0.66, 15.872], [3.244, 9.163, 16.03], [1.691, 7.09, 15.988], [8.35, 2.198, 13.412], [2.85, 3.434, 13.5], [5.483, 7.939, 14.938], [0.823, 4.614, 14.8], [5.656, 5.446, 14.535], [0.276, 7.167, 13.818], [5.351, 4.399, 18.024], [7.77, 8.483, 15.81]]}, "structure_after_r2SCAN": {"cell_angstrom": [10.5, 10.5, 29.0], "elements": "Si Si O O O O Si Si O Si Si Si O O Si O O O O O Si Si Si O Si Si O O Si Si O Si O O O O O Si Si O O O O O O O O O O O Si O Si O O O Si O O O Si O O O O O O O O Si Si O O O O O O O O Hf Hf O Hf Hf O O Hf O O Hf Hf O O O Hf O O O O O O O Hf O O Hf Hf Hf Hf O O Hf Hf O O O Hf Hf O O O O O O Hf O O Hf Hf O O O O Hf O O Hf O O O Hf O Hf O O Sr O Sr Zr O Zr Sr O Sr O O O O Sr O O Sr", "tags": "010100010111011111010101011000001110111100011011101101011010000110011010122222112222222112211212121211111112222112212221112122121212211111221111111111111111111111", "positions_angstrom": [[0.085, 1.847, 6.274], [1.108, 8.213, 9.311], [5.733, 1.923, 8.937], [0.467, 2.437, 11.704], [9.48, 2.924, 5.643], [9.494, 8.159, 6.214], [8.336, 3.964, 6.27], [2.375, 9.794, 11.751], [6.788, 7.422, 5.984], [6.906, 2.698, 12.714], [6.758, 1.155, 9.88], [2.34, 3.932, 14.96], [6.843, 3.628, 5.695], [7.815, 6.707, 13.562], [5.279, 8.961, 10.884], [6.581, 4.212, 12.35], [6.372, 8.376, 11.94], [10.168, 9.264, 15.026], [8.656, 5.58, 6.165], [9.03, 8.822, 12.678], [0.212, 9.227, 6.565], [0.035, 3.975, 11.345], [4.4, 2.756, 8.542], [1.493, 4.588, 11.108], [8.275, 7.118, 6.646], [8.858, 7.879, 9.632], [1.559, 9.226, 10.464], [4.267, 8.167, 5.203], [3.259, 9.254, 5.953], [3.869, 7.798, 8.321], [1.657, 8.867, 5.842], [5.261, 3.991, 5.956], [9.434, 4.688, 12.232], [8.162, 7.002, 10.863], [4.983, -0.107, 14.28], [4.216, 2.88, 5.331], [2.58, 0.866, 11.685], [5.638, 1.235, 14.95], [7.822, 7.71, 12.322], [3.744, 3.208, 9.921], [1.594, 2.156, 5.725], [10.28, 0.24, 6.078], [2.362, 7.375, 8.749], [4.859, 7.977, 9.62], [4.886, 1.945, 16.134], [8.092, 7.309, 8.266], [8.314, 1.518, 9.293], [2.386, 2.693, 16.003], [6.959, 1.86, 11.304], [3.715, 9.208, 7.523], [8.338, 2.309, 15.001], [8.765, 9.402, 9.937], [5.203, 6.975, 5.882], [7.954, 3.897, 14.915], [8.313, 3.641, 7.85], [5.676, 2.252, 13.652], [10.444, 8.579, 13.618], [0.012, 2.103, 7.876], [10.378, 7.233, 9.659], [4.516, 6.73, 7.322], [3.172, 1.799, 6.002], [5.078, 5.465, 5.256], [3.427, 1.845, 7.613], [3.881, 9.147, 11.711], [9.704, 3.773, 9.888], [3.462, 0.288, 5.446], [4.916, 3.97, 7.568], [5.516, 9.614, 16.6], [6.02, 10.24, 10.172], [9.313, 2.744, 8.744], [4.715, 9.079, 15.259], [0.502, 9.185, 8.184], [0.288, 5.841, 19.634], [4.214, 4.061, 21.774], [1.738, 2.306, 23.532], [4.547, 5.811, 23.586], [9.796, 2.304, 23.587], [1.738, 5.808, 23.533], [8.091, 9.282, 19.987], [9.342, 5.785, 18.122], [3.104, 9.308, 22.059], [6.987, 9.309, 23.531], [5.692, 7.557, 23.161], [0.44, 4.053, 23.162], [4.214, 0.559, 21.775], [1.686, 7.558, 21.573], [0.439, 7.554, 23.16], [5.312, 7.356, 17.928], [9.268, 6.169, 16.066], [0.442, 0.554, 23.162], [8.355, 9.307, 22.059], [3.274, 5.198, 15.367], [3.071, 0.529, 17.889], [9.466, 0.555, 21.774], [3.893, 2.541, 17.75], [6.937, 7.554, 21.574], [2.803, 7.424, 17.966], [1.738, 9.306, 23.532], [7.226, 1.145, 15.364], [6.988, 5.809, 23.533], [8.062, 2.323, 19.887], [0.352, 9.33, 19.899], [6.668, 3.973, 19.342], [0.126, 7.682, 17.894], [5.565, 2.088, 19.068], [1.448, 7.548, 19.506], [1.371, 4.049, 19.467], [3.103, 5.81, 22.059], [5.689, 0.557, 23.161], [4.546, 9.307, 23.586], [6.984, 2.306, 23.531], [4.064, 9.126, 18.018], [9.493, 9.334, 18.479], [9.797, 5.805, 23.584], [1.687, 4.057, 21.576], [8.083, 7.738, 17.968], [8.353, 2.304, 22.06], [8.354, 5.805, 22.059], [4.544, 2.31, 23.587], [8.197, 0.477, 18.021], [2.829, 2.322, 19.814], [8.066, 5.832, 19.791], [9.464, 4.053, 21.775], [0.304, 2.24, 19.577], [3.104, 2.309, 22.059], [6.936, 0.556, 21.575], [2.88, 9.274, 19.837], [5.689, 4.058, 23.162], [9.407, 2.325, 18.093], [6.934, 4.059, 21.576], [8.064, 3.995, 17.92], [1.687, 0.559, 21.574], [9.465, 7.556, 21.772], [6.699, 7.541, 19.439], [0.275, 0.384, 17.857], [2.807, 5.851, 20.001], [6.817, 0.572, 19.482], [5.572, 5.727, 19.84], [4.215, 7.559, 21.772], [9.796, 9.304, 23.586], [1.629, 0.57, 19.438], [2.756, 4.24, 18.049], [4.132, 5.776, 18.442], [5.596, 9.445, 19.354], [0.033, 4.088, 17.875], [7.408, 4.823, 10.332], [9.592, 2.042, 15.952], [9.517, 0.512, 11.561], [9.504, 5.312, 14.309], [1.245, 9.438, 12.934], [2.552, 2.905, 11.62], [1.422, 0.506, 15.732], [3.171, 9.002, 15.784], [1.604, 6.984, 15.855], [8.35, 2.064, 13.312], [2.888, 3.392, 13.467], [5.409, 7.735, 14.745], [0.788, 4.481, 14.712], [5.62, 5.236, 14.6], [0.225, 7.016, 13.681], [5.272, 4.22, 17.772], [7.675, 8.37, 15.684]]}, "run_times": ["melt and quench of 2 cells with the learned potential PET-MAD, 64 runs (162 atoms): 3,407 to 6,170 s each on 4 vCPUs (AMD EPYC).", "r²SCAN relaxation, 128 runs (162 atoms): 111 to 1,262 s each on 16 vCPUs (AMD EPYC, Intel Xeon).", "HSE06 single point, 4 runs (162 atoms): 439 to 702 s each on 16 vCPUs (AMD EPYC)."]}